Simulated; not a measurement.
{"formula": "RbCuCdO2", "space_group": "P2/c", "property": "spin–orbit splittings at the band edges", "method": {"name": "r²SCAN with spin–orbit coupling", "program": "dft", "known_error": "In our tests on 11 semiconductors with no atom heavier than tellurium, r²SCAN's split-off energies were typically 5% under the measured ones (in Carrier and Wei, arXiv:cond-mat/0403409), while its gaps are usually too narrow, and its spin splittings have had only one test against measurement (Sakano et al., arXiv:1205.3005)."}, "notes": ["The bands, and so the gap, were made self-consistent with spin–orbit coupling, with no atom moved.", "The crystal has an inversion, which with time reversal keeps every level twofold, so no band's spins are split.", "Coordinates of k are in the reciprocal axes of the conventional cell.", "The remaining notes are on the crystal's structure and ground state.", "r²SCAN binds monovalent Cu in oxides too weakly against divalent Cu and the metal, by about 0.1 eV for each Cu atom in our test against measurement. So it makes Cu₂O unstable against CuO and Cu, though the real one is stable.", "r²SCAN puts Cu's and Ag's filled d levels too high, so such a compound's gap is typically 0.8 to 1.5 eV too narrow, and can close."], "values": {"r²SCAN_gap_without_the_coupling_eV": 1.81, "r²SCAN_gap_with_the_coupling_eV": 1.8, "valence_top_at": "zone-boundary point k = (0, 0.5, 0)", "conduction_bottom_at": "Γ", "valence_spin_splitting_meV": 0, "valence_spin_splitting_coefficient_α_eV_Å": 0, "conduction_spin_splitting_meV": 0, "conduction_spin_splitting_coefficient_α_eV_Å": 0}, "structure": {"cell": {"a": 6.362, "b": 4.597, "c": 6.445, "beta": 102.82}, "sites": [["Rb", "2e", 0, 0.2799, 0.25], ["Cu", "2b", 0.5, 0.5, 0], ["Cd", "2f", 0.5, 0.9815, 0.25], ["O", "4g", 0.2983, 0.2142, 0.9639]], "relaxed_in": "r²SCAN", "starting_structure": "a calculated one from the Alexandria database"}, "ground_state": {"method": "r²SCAN", "program": "dft", "energy_above_hull_meV_per_atom": 48, "magnetic_order": "none"}, "notes_on_the_results": {"notes": ["Without the coupling, the valence edge at the zone-boundary point k = (0, 0.5, 0) has three levels within 275 meV. With it, the second pair of levels there lies 165 meV lower than the first, and the third 287 meV lower. The closest fit to one threefold level has a split-off energy of 76 meV. That doesn't count as a value, since unrelated levels can fit an energy so far under their spread by chance.", "Without the coupling, the conduction edge isn't a threefold level that lies clear of the other bands, so it gets no split-off energy."]}, "run_times": {"this_property": ["r²SCAN+SOC single point with band energies (10 atoms, 54 k-points, with a search for the band edges over many further k-points): 7 s on 16 vCPUs (Intel Xeon)."]}}